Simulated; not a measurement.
{"formula": "Rb2KAlF6", "space_group": "Fm-3m", "property": "refractive index and optical absorption", "method": {"name": "r²SCAN by independent particles, moved to HSE06's gap, without excitons, local fields, phonons or spin–orbit coupling", "program": "dft", "known_error": "In our tests on 54 crystals with direct gaps over 1.2 eV, it missed the refractive index measured below the gap by 3% on average, while Abbe numbers were about a quarter too high, and absorption near the edge was often only half the measured."}, "notes": ["The onsets rest on HSE06's gap, which is too narrow in such halides, and leave out excitons, which lower a real edge and so take back part of that error. In our tests on five, that gap lay from 1.5 eV under the measured edge of absorption to 0.3 above it.", "The remaining notes are on the crystal's structure and ground state.", "The gap of a halide in r²SCAN is typically 25 to 35% too narrow, by our tests."], "values": {"refractive_index_at_long_wavelengths": 1.41, "electronic_permittivity": 2.0, "refractive_index_at_589_nm": 1.42, "abbe_number": 120, "onset_of_direct_absorption_at_1_per_μm_eV": 9.36, "onset_above_band_gap_eV": 0.45, "onset_of_direct_absorption_at_10_per_μm_eV": 9.97, "direct_absorption_at_589_nm_per_μm": 0, "efficiency_of_an_ideal_solar_cell_0.5_μm_thick_by_direct_absorption_percent": 0.0}, "structure": {"cell": {"a": 8.654}, "sites": [["Rb", "8c", 0.25, 0.25, 0.25], ["K", "4a", 0, 0, 0], ["Al", "4b", 0.5, 0.5, 0.5], ["F", "24e", 0.2902, 0, 0]], "relaxed_in": "r²SCAN", "starting_structure": "a calculated one from the Materials Project"}, "ground_state": {"method": "r²SCAN", "program": "dft", "energy_above_hull_meV_per_atom": 0, "magnetic_order": "none"}, "notes_on_the_results": {"notes": ["Every transition is moved up by 1.29 eV, which makes the least direct gap 8.91 eV, as in HSE06. That is also its band gap.", "The transition across r²SCAN's least direct gap, at Γ, is forbidden or nearly so: its Kane energy 2|p|²/m is under 0.01 eV. The first transition at that point whose mean Kane energy is 1 eV or more lies 0.45 eV higher.", "Direct absorption that is under 1 per μm, but can still matter in a thick piece, begins at the least direct gap of 8.91 eV.", "Up to 16 eV, the mean ε₂, smoothed by 0.1 eV, has peaks of 2.5 at 12.9 eV and 0.97 at 14.3 eV."]}, "run_times": {"this_property": ["HSE06 single point with band energies (10 atoms, 3×3×3 k-mesh, bands at 3 k-points): 4 s on 16 vCPUs (AMD EPYC).", "r²SCAN single point with independent-particle optics (10 atoms, 5×5×5 k-mesh, 77 bands, k·p interpolation between the k-points): 11 s on 4 vCPUs (AMD EPYC).", "r²SCAN single point with independent-particle optics (10 atoms, 5×5×5 k-mesh, 1 k-point for the optics, 27 empty bands): 3 s on 4 vCPUs (AMD EPYC).", "Together these used 2.0 vCPU-minutes."]}}